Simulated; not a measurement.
{"formula": "CuCrTaS4", "space_group": "Imma", "property": "magnetic ground state among collinear orders", "method": {"name": "r²SCAN", "program": "dft", "known_error": "On metals of V to Ni other than oxides and halides in our tests, it told rightly whether a magnet has a net moment or is an antiferromagnet in 82 of 96, made strong magnets' net moments 14% too large on average, and gave moments to 13 of 22 that have no magnetic order. Its competing phases and elements may have used any of our builds. Put on one zero, their energies agreed within 0.13 meV per atom in nine of ten, but about one magnetic run in fifty ended in another state."}, "notes": ["The moments are spins alone, and a site's is that within a sphere whose radius is about 0.4 of its atom's shortest bond.", "A label such as S2 counts that element's sites, in the structure's order.", "The values with spin–orbit coupling rest on a further run, with no atom moved and the spins started along c. All the others leave it out.", "Plain r²SCAN's moments in the antiferromagnetic metals that we tested were about right where the measured ones are large, but 1 to 2 μB too high where those are about 2 μB or less. Plain r²SCAN also gives moments, small or large, to many metals that have no magnetic order.", "Without a U, r²SCAN can turn an insulating sulfide or selenide with moments into a metal, as r²SCAN did GaV₄S₈ in our tests, though most such metals had no gap in HSE06 either."], "caution": "Some of these results are doubtful; see the notes after them.", "structure": {"cell": {"a": 6.883, "b": 7.23, "c": 9.969}, "sites": [["Cu", "4e", 0, 0.25, 0.628], ["Cr", "4a", 0, 0, 0], ["Ta", "4c", 0.25, 0.25, 0.25], ["S", "8h", 0, 0.0046, 0.2436], ["S", "8i", 0.235, 0.25, 0.0038]], "relaxed_in": "r²SCAN", "starting_structure": "a calculated one from the Alexandria database"}, "values": {"magnetic_order": "antiferromagnetic", "kind_of_order_is_decided_in_this_method": false, "net_moment_μB_per_formula_unit": 0.0, "site_moments_μB": {"Cr": [2.68, -2.68], "Ta": [0.2, -0.2, 0.0], "S2": [0.03, -0.03]}, "with_spin_orbit": {"sizes_of_spin_moments_μB": {"Cr": 2.69, "Ta": {"from": 0.0, "to": 0.19}}}, "without_it_on_the_same_k_points": {"sizes_of_spin_moments_μB": {"Cr": 2.69, "Ta": {"from": 0.0, "to": 0.2}}}, "list_of_orders": [{"order": "parallel spins", "energy_meV_per_magnetic_atom": 0}, {"order": "the ground state's order (spins opposed in none of the Cr–Cr pairs at 3.61 Å, half at 6.05 Å and all at 6.89 Å)", "energy_meV_per_magnetic_atom": 1.7}, {"order": "spins opposed in none of the Cr–Cr pairs at 3.61 Å, half at 6.05 Å and none at 6.89 Å", "energy_meV_per_magnetic_atom": 8.0}, {"order": "spins opposed in half of the Cr–Cr pairs at 3.61 Å, half at 6.05 Å and all at 6.89 Å", "energy_meV_per_magnetic_atom": 13.8}, {"order": "spins opposed in all of the Cr–Cr pairs at 3.61 Å, half at 6.05 Å and all at 6.89 Å", "energy_meV_per_magnetic_atom": 27}]}, "ground_state": {"method": "r²SCAN", "program": "dft", "energy_above_hull_meV_per_atom": 46}, "notes_on_the_results": {"notes": ["By their coarse meshes of k-points, the list's energies can be several meV off.", "The magnetic order is undecided, since the lowest states are too close to rank with confidence. One of them has a net moment of 2.5 μB per formula unit, and the values are for another. Spins are parallel out to 3.61 Å, and opposed in half of the Cr–Cr pairs at 6.06 Å and in all at 6.88 Å. The spins form alternating (101) layers, 5.7 Å apart.", "This is the lowest state found from 11 collinear starts. The list's distances and energies, per Cr, are from rougher runs with fewer k-points, on the structure relaxed from parallel spins. With the two compared states relaxed and with the full k-points, this state lies 1.5 meV per Cr below parallel spins. The list leaves out further states, from +20 up.", "By our own fit to the orders' energies, the couplings compete. So a non-collinear order, which this search leaves out, may be lower on the undistorted crystal, although this order's distortion can make up for that.", "In its magnetic order, a distortion strains the crystal by up to 0.2%, which is averaged out in the structure that is given."]}}